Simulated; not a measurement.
{"formula": "Ba2Cu5Al5", "space_group": "Amm2", "property": "electric field gradients and quadrupole couplings", "method": {"name": "r²SCAN", "program": "dft", "known_error": "In our tests on 74 crystals, 83 quadrupole couplings of various elements lay typically 10% from the measured ones, and within 25% four times in five, though small ones can be far off."}, "notes": ["The gradients are for atoms at rest. Vzz is the tensor's principal value of largest size. A coupling is the size of eQVzz/h, for the isotope's tabulated quadrupole moment Q (Stone, IAEA, INDC(NDS)-0833, 2021). A site's number counts its element's sites in the structure's order."], "caution": "Some of these results are doubtful; see the notes after them.", "values": {"sites": {"Ba1": {"Vzz_1e21_V_per_m2": -11.2, "asymmetry": 0.48, "isotope": "137Ba", "quadrupole_coupling_size_MHz": 63.8, "highest_NQR_line_MHz": 33.1}, "Ba2": {"Vzz_1e21_V_per_m2": -12.1, "asymmetry": 0.05, "isotope": "137Ba", "quadrupole_coupling_size_MHz": 68.9, "highest_NQR_line_MHz": 34.5}, "Cu1": {"Vzz_1e21_V_per_m2": 1.87, "asymmetry": 0.56, "Vzz_axis": "along c", "isotope": "63Cu", "quadrupole_coupling_size_MHz": 9.97, "highest_NQR_line_MHz": 5.24}, "Cu2": {"Vzz_1e21_V_per_m2": 3.69, "asymmetry": 0.27, "Vzz_axis": "at 89° to its shortest bond (to Al)", "isotope": "63Cu", "quadrupole_coupling_size_MHz": 19.6, "highest_NQR_line_MHz": 9.92}, "Cu3": {"Vzz_1e21_V_per_m2": 2.27, "asymmetry": 0.21, "Vzz_axis": "at 74° to its shortest bond (to Al)", "isotope": "63Cu", "quadrupole_coupling_size_MHz": 12.1, "highest_NQR_line_MHz": 6.07}, "Al1": {"Vzz_1e21_V_per_m2": 1.47, "asymmetry": 0.82, "isotope": "27Al", "quadrupole_coupling_size_MHz": 5.21, "highest_NQR_line_MHz": 1.42}, "Al2": {"Vzz_1e21_V_per_m2": -1.03, "asymmetry": 0.61, "isotope": "27Al", "quadrupole_coupling_size_MHz": 3.64, "highest_NQR_line_MHz": 1.03}}}, "structure": {"cell": {"a": 5.305, "b": 10.733, "c": 8.054}, "sites": [["Ba", "2a", 0, 0, 0], ["Ba", "2b", 0.5, 0, 0.323], ["Cu", "2a", 0, 0, 0.5859], ["Cu", "4d", 0, 0.2029, 0.3797], ["Cu", "4e", 0.5, 0.2004, 0.9178], ["Al", "2b", 0.5, 0, 0.7523], ["Al", "8f", 0.2469, 0.2018, 0.6467]], "relaxed_in": "r²SCAN", "starting_structure": "a guess, made by putting other elements into another crystal's structure, and relaxing or resizing it with learned potentials"}, "ground_state": {"method": "r²SCAN", "program": "dft", "energy_above_hull_meV_per_atom": 21, "magnetic_order": "none"}, "notes_on_the_results": {"notes": ["By Löwdin's projections, Cu1's d orbitals hold 9.73 electrons, and dxy + dx²−y² − (dxz + dyz)/2 − dz² is −0.06, with z along the axis of Vzz; Cu2's d orbitals hold 9.74 electrons, and dxy + dx²−y² − (dxz + dyz)/2 − dz² is −0.06, with z along the axis of Vzz; Cu3's d orbitals hold 9.73 electrons, and dxy + dx²−y² − (dxz + dyz)/2 − dz² is −0.04, with z along the axis of Vzz. These counts move charge from anions to cations, so they compare only between sites with like neighbours, and to about 0.03 electron. A positive imbalance makes Vzz more positive, but uneven p orbitals, which aren't counted, often outweigh it.", "At Ba1, Ba2, Al1 and Al2, a coarser mesh of k-points may change the gradient by up to a quarter, or by 0.04 × 10²¹ V/m² where it is small.", "Where the asymmetry is near 1, Vzz's sign and axis say little."]}, "run_times": {"this_property": ["r²SCAN single point with electric field gradients (12 atoms, 768 k-points): 28 s on 16 vCPUs (AMD EPYC).", "r²SCAN single point with electric field gradients (12 atoms, 360 k-points): 36 s on 4 vCPUs (AMD EPYC).", "r²SCAN single point (12 atoms, 360 k-points): 47 s on 4 vCPUs (AMD EPYC).", "Together these used 13 vCPU-minutes."]}}